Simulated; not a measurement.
{"formula": "SrMg2", "space_group": "Fd-3m", "property": "Bader charges", "method": {"name": "r²SCAN, with Bader's analysis of the density", "program": "our DFT code", "known_error": "In our tests on over 100 crystals, our DFT code's and VASP's mean charges of an element differed by 0.01 e in the median, and by about 0.3 e at most, in perchlorates, where our DFT code's match a calculation with all the electrons."}, "notes": ["A Bader charge is not an oxidation state: in a salt it's usually smaller, and in an alloy it also counts how the atoms share the space.", "Our own script averages the atoms' charges, and gives any maximum of the density on a bond between two like atoms of a non-metal or metalloid to those atoms.", "Electrons between the atoms, as in an electride, count as an atom's unless the density has a maximum there."], "structure": {"origin_choice": 2, "cell": {"a": 9.107}, "sites": [["Sr", "8a", 0.125, 0.125, 0.125], ["Mg", "16d", 0.5, 0.5, 0.5]], "relaxed_in": "r²SCAN", "starting_structure": "a calculated one from the Open Quantum Materials Database"}, "values": {"mean_charges_e": {"Sr": 1.18, "Mg": -0.59}, "mean_basin_volumes_Å3": {"Sr": 24.7, "Mg": 34.8}}, "ground_state": {"method": "r²SCAN", "program": "our DFT code", "energy_above_hull_meV_per_atom": 0, "magnetic_order": "none"}, "run_times": {"this_property": ["Our DFT code, r²SCAN single point with Bader charges (6 atoms, 8×8×8 k-mesh): 8 s on 4 vCPUs (AMD EPYC)."]}}